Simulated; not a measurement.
{"formula": "CuAsOSe", "space_group": "P2_1", "property": "orbital make-up of the electronic states", "method": {"name": "r²SCAN, with Löwdin's projections of the states", "program": "our DFT code", "known_error": "In our tests on 61 crystals, our DFT code and VASP agreed within 0.05 eV on a centre and 1 point on a share nine times in ten, but another choice of orbitals often changes a share by 10 to 60% of itself, and typically moves a centre by 0.1 eV, or by 0.3 for an early metal's d and 0.7 for a metal's p."}, "notes": ["Our DFT code projects the states on free atoms' orbitals, made orthogonal by Löwdin's method, and our own script averages over energy, so counts and shares are approximate.", "A shell's centre is the mean energy of the middle 80% of its filled states, over all its element's atoms, and its marks are the means around their 10% and 90% points. Its count includes its share of the bonds, so a formally empty shell has one too.", "What a shell has below the lowest energy that is counted, as in the 2s bands of N, O and F, is left out, so its count can be short.", "Energies are from the valence-band top, and states are counted down to −12 eV, or −17 for As 4s. A shell may have gaps between its marks, so its centre is a mean and needn't be a level. Weight in a distant band can pull a mark far out, and the centre too.", "The shares of the highest filled and the lowest empty state are means over any states that are degenerate with them. Those within 0.3 eV can differ, since a flatter band nearby can outweigh that state.", "The rest of the states lies in shells that aren't named, such as most elements' outer s, or in no orbital, as between the atoms. Most metals' empty p shells aren't projected on, so their neighbours' counts and shares take in part of that weight.", "These states are calculated without spin–orbit coupling, which would split Se 4p.", "The remaining notes are on the crystal's structure and ground state.", "r²SCAN puts Cu's and Ag's filled d levels too high, so such a compound's gap is typically 0.6 to 1.1 eV too narrow, and can close."], "caution": "The crystal's structure or ground state is in some doubt; see the notes after the results.", "structure": {"cell": {"a": 6.428, "b": 4.37, "c": 10.616, "beta": 89.7}, "sites": [["Cu", "2a", 0.028, 0, 0.0753], ["Cu", "2a", 0.3506, 0.764, 0.9642], ["As", "2a", 0.1614, 0.368, 0.4606], ["As", "2a", 0.3985, 0.1249, 0.707], ["O", "2a", 0.0958, 0.973, 0.4816], ["O", "2a", 0.3003, 0.4248, 0.6058], ["Se", "2a", 0.0804, 1.0129, 0.8377], ["Se", "2a", 0.4117, 0.9856, 0.1618]], "relaxed_in": "r²SCAN", "starting_structure": "a calculated one from the Open Quantum Materials Database"}, "values": {"filled_shells": {"Cu 3d": {"electrons_per_atom": 9.8, "centre_eV": -2.32, "lower_mark_eV": -3.8, "upper_mark_eV": -1.2}, "As 4s": {"electrons_per_atom": 1.6, "centre_eV": -9.58, "lower_mark_eV": -14.1, "upper_mark_eV": -2.7}, "As 4p": {"electrons_per_atom": 1.9, "centre_eV": -5.01, "lower_mark_eV": -7.9, "upper_mark_eV": -1.6}, "O 2p": {"electrons_per_atom": 4.7, "centre_eV": -5.14, "lower_mark_eV": -8.5, "upper_mark_eV": -2.9}, "Se 4p": {"electrons_per_atom": 4.6, "centre_eV": -3.67, "lower_mark_eV": -6.2, "upper_mark_eV": -0.9}}, "shares_within_0.3_eV_of_the_valence_band_top_percent": {"Se 4p": 48, "Cu 3d": 46, "As 4p": 2, "O 2p": 1, "As 4s": 1, "the rest": 3}, "shares_within_0.3_eV_of_the_conduction_band_bottom_percent": {"As 4p": 41, "Se 4p": 19, "Cu 3d": 5, "O 2p": 5, "As 4s": 2, "the rest": 27}, "shares_of_the_highest_filled_state_percent": {"Se 4p": 50, "Cu 3d": 47, "As 4p": 1, "the rest": 2}, "shares_of_the_lowest_empty_state_percent": {"As 4p": 42, "Se 4p": 18, "Cu 3d": 5, "O 2p": 5, "As 4s": 2, "the rest": 28}}, "ground_state": {"method": "r²SCAN", "program": "our DFT code", "energy_above_hull_meV_per_atom": 83, "magnetic_order": "none"}, "notes_on_the_results": {"notes": ["The remaining notes are on the crystal's structure and ground state.", "The crystal's relaxation moved far from the starting structure."]}, "run_times": {"this_property": ["Our DFT code, r²SCAN single point with density of states (16 atoms, 105 k-points, 702-point k-mesh for the density of states): 65 s on 16 vCPUs (AMD EPYC)."]}}